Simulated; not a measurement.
{"formula": "SrZnGaAl2", "space_group": "Imm2", "property": "relaxed structure and formation energy", "method": {"name": "r²SCAN", "program": "dft", "known_error": "On alloys and other crystals with few anions or none in our tests, it missed measured formation enthalpies by 0.05 eV per atom and volumes by 1.5% on average. Its competing phases and elements may have used any of our builds. Put on one zero, their energies agreed within 0.13 meV per atom in nine of ten, but about one magnetic run in fifty ended in another state."}, "notes": ["A learned potential took the relaxation's first steps, and DFT finished it. No distortion of lower symmetry was looked for, except any that an order of spins or orbitals brings, so the crystal may be unstable against one.", "The hull is built from a list of measured and predicted phases of these elements, in the same method. Most of those were relaxed by a learned potential and then loosely by DFT, which in a few left the potential's cell as it was.", "The states at the Fermi level are averaged over about 0.1 eV.", "A label such as Al1 counts that element's sites, in the structure's order."], "structure": {"cell": {"a": 4.287, "b": 4.337, "c": 11.235}, "sites": [["Sr", "2a", 0, 0, 0], ["Zn", "2b", 0, 0.5, 0.2533], ["Ga", "2a", 0, 0, 0.3883], ["Al", "2a", 0, 0, 0.6181], ["Al", "2b", 0, 0.5, 0.7552]], "relaxed_in": "r²SCAN", "before_relaxation": {"source": "a calculated one from the Alexandria database", "space_group": "Imm2", "cell": {"a": 4.333, "b": 4.379, "c": 11.23}, "sites": [["Sr", "2a", 0, 0, 0], ["Zn", "2b", 0, 0.5, 0.2513], ["Ga", "2a", 0, 0, 0.3873], ["Al", "2a", 0, 0, 0.6168], ["Al", "2b", 0, 0.5, 0.7534]]}}, "values": {"formation_energy_eV_per_atom": -0.363, "energy_above_hull_meV_per_atom": 48, "cohesive_energy_eV_per_atom": 3.02, "band_gap_eV": 0.0, "states_at_fermi_level_per_eV_per_atom": 0.24, "unenhanced_sommerfeld_coefficient_mJ_per_K2_per_mol_of_atoms": 0.55, "density_g_per_cm3": 4.4, "volume_Å3_per_atom": 20.89, "magnetic_order": "none", "dimensions_of_bonding": 3, "is_polar": true, "nearest_neighbours_Å": {"Ga–Al": 2.58, "Zn–Al": 2.63, "Sr–Ga": 3.3}, "neighbours": {"Sr": "4 Ga at 3.30 Å, 8 Al (4 at 3.33, 2 at 3.50 and 2 at 3.58 Å) and 4 Zn (2 at 3.50 and 2 at 3.58 Å)", "Zn": "6 Al (2 at 2.63 and 4 at 3.05 Å), 2 Ga at 2.65 Å and 4 Sr (2 at 3.50 and 2 at 3.58 Å) [distorted cuboctahedron]", "Ga": "3 Al (1 at 2.58 and 2 at 2.61 Å), 2 Zn at 2.65 Å and 4 Sr at 3.30 Å", "Al1": "1 Ga at 2.58 Å, 2 Zn at 2.63 Å, 2 Al at 2.66 Å and 4 Sr at 3.33 Å", "Al2": "2 Ga at 2.61 Å, 2 Al at 2.66 Å, 4 Zn at 3.05 Å and 4 Sr (2 at 3.50 and 2 at 3.58 Å) [distorted cuboctahedron]"}, "lowest_mixture_of_other_formulas": [{"formula": "SrGa2Al2", "space_group": "I4/mmm", "share_of_atoms": 0.5, "formation_energy_eV_per_atom": -0.433, "structure_is_from": "the Materials Project"}, {"formula": "SrZn2Al2", "space_group": "I4/mmm", "share_of_atoms": 0.5, "formation_energy_eV_per_atom": -0.329, "structure_is_by_analogy": true}], "energy_above_that_mixture_meV_per_atom": 18}, "notes_on_the_results": {"notes": ["The formation energy is relative to fcc Sr (ferromagnetic in r²SCAN, unlike the real metal; the moments lower that metal by about 8 meV per Sr atom), hcp Zn, α-Ga and fcc Al.", "The crystal lies 48 meV per atom above another structure of this formula, one from OQMD in space group I4mm. That structure has a formation energy of −0.411 eV per atom and 20.4 Å³ per atom, and is listed with 5 atoms in its primitive cell. On its own mesh of k-points, that structure's gap is zero in r²SCAN.", "No moments survive from a start with parallel spins."]}, "run_times": {"relaxation_and_ground_state": ["The learned potential PET-MAD, first guess at the structure, which DFT may not use (5 atoms): 14 s on 4 vCPUs (AMD EPYC).", "r²SCAN single point, 4 runs (5 atoms): from 4 s (288 k-points, light settings) to 11 s (864 k-points) on 4 vCPUs (AMD EPYC), summing to 30 s.", "r²SCAN relaxation (5 atoms, 432 k-points, 6 steps): 13 s on 4 vCPUs (AMD EPYC).", "r²SCAN single point with band energies (5 atoms, 480 k-points, bands at 327 k-points): 16 s on 4 vCPUs (AMD EPYC).", "Together these used 4.9 vCPU-minutes."]}}